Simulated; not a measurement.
{"formula": "Mo5Cr", "space_group": "Cmmm", "property": "relaxed structure and formation energy", "method": {"name": "r²SCAN", "program": "dft", "known_error": "On magnetic metals in our tests, it missed measured formation enthalpies by 0.08 eV per atom and volumes by 2% on average. Its competing phases and elements may have used any of our builds. Put on one zero, their energies agreed within 0.13 meV per atom in nine of ten, but about one magnetic run in fifty ended in another state."}, "notes": ["A learned potential took the relaxation's first steps, and DFT finished it. No distortion of lower symmetry was looked for, except any that an order of spins or orbitals brings, so the crystal may be unstable against one.", "The hull is built from a list of measured and predicted phases of these elements, in the same method. Most of those were relaxed by a learned potential and then loosely by DFT, which in a few left the potential's cell as it was.", "In our tests the cohesive energies of 22 transition metals missed by 0.4 eV per atom on average, and a compound carries its elements' errors in proportion.", "The states at the Fermi level are averaged over about 0.1 eV.", "A label such as Mo1 counts that element's sites, in the structure's order.", "The formation energy is relative to bcc Mo and antiferromagnetic bcc Cr.", "r²SCAN puts the magnetic metals Cr, Fe and Co too low in energy beside many of their compounds, so one that has been made can seem unstable, most of all where that element is among its competing phases. In our tests, the formation energies of CoSb, Co₂P, Zr₂Co, HfCo₂, FeGe, FeSi and Cr₃Si lay about 0.1 to 0.2 eV per atom above measured ones, but those of Pt's alloys with Cr or Fe (CrPt₃, FePt, FePt₃ and Fe₃Pt) lay about as far below.", "r²SCAN can give a metal moments that are too large, or that the real one lacks, and can choose the wrong order."], "structure": {"cell": {"a": 4.4, "b": 13.176, "c": 3.117}, "sites": [["Mo", "2a", 0, 0, 0], ["Mo", "4i", 0, 0.3357, 0], ["Mo", "4j", 0, 0.1648, 0.5], ["Cr", "2c", 0.5, 0, 0.5]], "relaxed_in": "r²SCAN", "before_relaxation": {"source": "a calculated one from the Alexandria database", "space_group": "Cmmm", "cell": {"a": 4.417, "b": 13.214, "c": 3.131}, "sites": [["Mo", "2a", 0, 0, 0], ["Mo", "4i", 0, 0.337, 0], ["Mo", "4j", 0, 0.1651, 0.5], ["Cr", "2c", 0.5, 0, 0.5]]}}, "values": {"formation_energy_eV_per_atom": 0.085, "energy_above_hull_meV_per_atom": 85, "cohesive_energy_eV_per_atom": 5.19, "band_gap_eV": 0.0, "states_at_fermi_level_per_eV_per_atom": 0.5, "unenhanced_sommerfeld_coefficient_mJ_per_K2_per_mol_of_atoms": 1.19, "density_g_per_cm3": 9.77, "volume_Å3_per_atom": 15.06, "magnetic_order": "ferromagnetic", "kind_of_order_is_decided_in_this_method": true, "net_moment_μB_per_formula_unit": 0.3, "dimensions_of_bonding": 3, "is_polar": false, "nearest_neighbours_Å": {"Mo–Cr": 2.67, "Mo–Mo": 2.67}, "neighbours": {"Mo1": "10 Mo (4 at 2.67, 4 at 3.09 and 2 at 3.12 Å) and 4 Cr at 2.70 Å", "Mo2": "2 Cr at 2.67 Å and 12 Mo (6 at 2.70 to 2.74 and 6 at 3.09 to 3.15 Å)", "Mo3": "12 Mo (8 at 2.67 to 2.74 and 4 at 3.12 to 3.14 Å) and 2 Cr at 3.09 Å", "Cr": "12 Mo (4 at 2.67, 4 at 2.70 and 4 at 3.09 Å) and 2 Cr at 3.12 Å"}, "lowest_mixture_of_other_formulas": [{"formula": "Mo", "share_of_atoms": 0.833}, {"formula": "Cr", "share_of_atoms": 0.167}], "energy_above_that_mixture_meV_per_atom": 85}, "run_times": {"relaxation_and_ground_state": ["The learned potential PET-OMat, first guess at the structure, which DFT may not use (6 atoms): 7 s on 4 vCPUs (Intel Xeon).", "r²SCAN single point, 5 runs (6 atoms, spin-polarised): from 18 s (96 k-points) to 67 s (336 k-points, light settings) on 4 vCPUs (AMD EPYC), summing to 3.0 min.", "r²SCAN single point, 2 runs (spin-polarised, light settings): 43 s (12 atoms, 192 k-points) and 2.2 min (24 atoms, 96 k-points) on 16 vCPUs (AMD EPYC).", "r²SCAN relaxation, 12 runs: from 9 s (6 atoms, 960 k-points, 6 steps) to 90 s (24 atoms, 240 k-points, spin-polarised, 5 steps) on 16 vCPUs (AMD EPYC), summing to 6.7 min.", "r²SCAN relaxation (6 atoms, 384 k-points, 6 steps): 21 s on 4 vCPUs (AMD EPYC).", "r²SCAN single point, 14 runs: from 7 s (6 atoms, 336 k-points, light settings) to 39 s (12 atoms, 168 k-points, spin-polarised, light settings) on 4 vCPUs (AMD EPYC), summing to 5.3 min.", "r²SCAN single point, 7 runs (spin-polarised): from 14 s (12 atoms, 168 k-points, light settings) to 42 s (24 atoms, 240 k-points) on 16 vCPUs (AMD EPYC), summing to 2.5 min.", "r²SCAN single point with band energies (6 atoms, 960 k-points, bands at 375 k-points, spin-polarised): 14 s on 16 vCPUs (AMD EPYC).", "Together these used 3.9 vCPU-hours."]}}